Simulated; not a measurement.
{"formula": "BaAgPb2F8", "space_group": "P-1", "property": "magnetic ground state among collinear orders", "method": {"name": "r²SCAN", "program": "dft", "known_error": "On insulators without a U in our tests, it told rightly whether a magnet has a net moment or is an antiferromagnet in 124 of 135, missed measured ordered moments by 0.4 μB on average, and gave an order to 9 of 22 that really have none. Its competing phases and elements may have used any of our builds. Put on one zero, their energies agreed within 0.13 meV per atom in nine of ten, but about one magnetic run in fifty ended in another state."}, "notes": ["The moments are spins alone, and a site's is that within a sphere whose radius is about 0.4 of its atom's shortest bond.", "A label such as F2 counts that element's sites, in the structure's order.", "The values with spin–orbit coupling rest on a further run, with no atom moved and the spins started along c. All the others leave it out."], "caution": "Some of these results are doubtful; see the notes after them.", "values": {"magnetic_order": "antiferromagnetic", "kind_of_order_is_decided_in_this_method": true, "net_moment_μB_per_formula_unit": 0.0, "site_moments_μB": {"Ag": [0.56, -0.56], "F2": [0.1, -0.1], "F3": [0.1, -0.1]}, "with_spin_orbit": {"sizes_of_spin_moments_μB": {"Ag": 0.56}}, "without_it_on_the_same_k_points": {"sizes_of_spin_moments_μB": {"Ag": 0.56}}, "list_of_orders": [{"order": "the ground state's order (spins opposed in none of the Ag–Ag pairs at 4.27 Å, all at 5.92 Å and all at 8.28 Å)", "energy_meV_per_magnetic_atom": -1.1}, {"order": "spins opposed in none of the Ag–Ag pairs at 4.27 Å, all at 5.92 Å and none at 8.28 Å", "energy_meV_per_magnetic_atom": -1.0}, {"order": "spins opposed in all of the Ag–Ag pairs at 4.27 Å, all at 5.92 Å and all at 8.28 Å", "energy_meV_per_magnetic_atom": -0.6}, {"order": "spins opposed in all of the Ag–Ag pairs at 4.27 Å, all at 5.92 Å and none at 8.28 Å", "energy_meV_per_magnetic_atom": -0.5}, {"order": "parallel spins", "energy_meV_per_magnetic_atom": 0}]}, "structure": {"cell": {"a": 4.274, "b": 5.918, "c": 8.282, "alpha": 86.66, "beta": 87.16, "gamma": 85.93}, "sites": [["Ag", "1a", 0, 0, 0], ["Ba", "1b", 0, 0, 0.5], ["Pb", "2i", 0.4845, 0.4935, 0.7589], ["F", "2i", 0.022, 0.3159, 0.26], ["F", "2i", 0.0517, 0.189, 0.7801], ["F", "2i", 0.4096, 0.7744, 0.9649], ["F", "2i", 0.4874, 0.2651, 0.4934]], "relaxed_in": "r²SCAN", "starting_structure": "a calculated one from the Alexandria database"}, "ground_state": {"method": "r²SCAN", "program": "dft", "energy_above_hull_meV_per_atom": 42}, "notes_on_the_results": {"notes": ["By their coarse meshes of k-points, the list's energies can be several meV off.", "Spins are parallel out to 4.27 Å, and opposed in all of the Ag–Ag pairs at 5.92 Å and in all at 7.05 Å. The spins form alternating (011) layers, 4.9 Å apart.", "This is the lowest state found from nine collinear starts. The list's distances and energies, per Ag, are from rougher runs with fewer k-points, on the structure relaxed from parallel spins. With the full k-points, and relaxed only where that promised a gain, this state lies 1.1 meV per Ag below parallel spins. Relaxing this order promised next to no gain, so its structure is the one to which the parallel start relaxed. The list leaves out further states, from −0.1 up.", "Without a U, the gap in r²SCAN of a compound with moments on an open d shell can be several times too narrow."]}}